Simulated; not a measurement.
{"formula": "CsCoC4O4", "space_group": "I-4", "property": "band gap", "method": {"name": "HSE06, without phonons or spin–orbit coupling, but for the values that name the coupling", "program": "dft", "known_error": "In our tests on eight compounds of Cr, Fe, Co or Ni without moments, HSE06's gap was always wider than the measured one, by 0.5 to 2.3 eV, about as much as it lay above plain r²SCAN's."}, "notes": ["If this gap lies between the filled and the empty d levels of Co, HSE06 may overstate it, since in pyrite it sets such levels over 1 eV farther apart than GW does (Zhang and Jiang, 2021, Front. Chem. 9, 747972).", "Coordinates of k are in the reciprocal axes of the conventional cell."], "values": {"band_gap_eV": 5.06, "gap_type": "indirect", "valence_top_at": "zone-boundary point k = (0.5, 0.5, 0.5)", "conduction_bottom_at": "Γ", "least_direct_gap_eV": 5.26, "least_direct_gap_at": "Γ", "band_gap_with_spin_orbit_eV": 5.05}, "structure": {"cell": {"a": 8.337, "c": 5.336}, "sites": [["Cs", "2a", 0, 0, 0], ["Co", "2c", 0, 0.5, 0.25], ["C", "8g", 0.0634, 0.3455, 0.445], ["O", "8g", 0.1054, 0.2431, 0.5771]], "relaxed_in": "r²SCAN", "starting_structure": "a calculated one from the Materials Project"}, "ground_state": {"method": "r²SCAN", "program": "dft", "energy_above_hull_meV_per_atom": 239, "band_gap_eV": 4.14, "magnetic_order": "none"}, "notes_on_the_results": {"notes": ["The gap with spin–orbit coupling is HSE06's, less the 0.01 eV that the coupling takes from the gap in r²SCAN on this structure."]}, "run_times": {"this_property": ["HSE06 single point with band energies (10 atoms, 45 k-points, bands at 5 k-points): 13 s on 16 vCPUs (AMD EPYC).", "r²SCAN+SOC single point with band energies (10 atoms, 45 k-points, with a search for the band edges over many further k-points): 16 s on 16 vCPUs (AMD EPYC).", "Together these used 7.7 vCPU-minutes.", "Of these, the runs added for a study of the band edges with spin–orbit coupling (methods run: r²SCAN+SOC) used 4.3 vCPU-minutes.", "A calculation may also rest on runs that weren't added for it."]}}